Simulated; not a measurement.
{"subject": "wurtzite CdS with Ga on 1.39% of the Cd sites (2.8×10²⁰ cm⁻³)", "series": ["Dopants on 1.39% of the Cd sites of wurtzite CdS (2.8×10²⁰ cm⁻³)", "Ga on Cd in wurtzite CdS"], "host": {"name": "wurtzite CdS", "space_group": "P6_3mc", "conventional_vectors_ang": {"a": [2.072, 3.588, 0.0], "b": [2.072, -3.588, 0.0], "c": [0.0, 0.0, -6.736]}, "about": "Its lattice was relaxed beforehand in our DFT code, with r²SCAN+rVV10.", "conduction_edge_at": "Γ", "valence_edge_at": "Γ"}, "cell": {"about": "One neutral dopant in a periodic cell with the undoped lattice, so the dopants form an ordered array, all of them substitutional, with no pairs, clusters or compensating defects. It doesn't show whether so much can be dissolved, or how much of it would be active in a real sample. In particular, one neutral dopant can't form a negative DX centre by taking another's electron.", "formula": "Cd71S72Ga", "nearest_dopants_apart_ang": 14.4, "vectors_ang": [[0.0, 14.354, 0.0], [-12.431, 7.177, 0.0], [0.0, 0.0, 20.208]]}, "structure": {"method": "r²SCAN in VASP 6.6.1 (our patched build), on a k-mesh of 3×3×3, through Γ, with our own optimiser. PBEsol first relaxed 6 starts with no symmetry in a cell of 72 atoms: the dopant on its site, with its neighbours moved out or in, with a bond broken in either of two ways, and shaken. r²SCAN then relaxed the lowest few there, each with the symmetry that it nearly had, and the best once more with no symmetry and a bond stretched. The lowest, and up to three others that might be lower at this concentration, were then relaxed in this cell. A form with less symmetry is taken only if it's lower by about 0.03 eV. In r²SCAN, a dopant whose valence differs from the replaced atom's began with a moment, and unless one is given lost it, or was lower without it. A hybrid's own relaxation, which wasn't run, might trap a carrier that this leaves free.", "site": "Cd site, beside 4 S", "point_group": "3m", "keeps_the_site's_symmetry": true, "dopant's_move_ang": 0.0, "bonds_ang": ["S 2.318", "S 2.318", "S 2.318", "S 2.321"], "the_replaced_atom's_bonds_ang": ["S 2.532", "S 2.532", "S 2.532", "S 2.538"], "atoms_near_the_dopant_ang": ["Ga 0.000 0.000 0.000", "S 1.895 -1.094 -0.765", "S 0.000 2.188 -0.765", "S -1.895 -1.094 -0.765", "S 0.000 0.000 2.321", "Cd 0.000 2.396 3.336", "Cd -2.075 -1.198 3.336", "Cd 2.075 -1.198 3.336", "Cd 0.000 2.361 -3.369", "Cd -2.045 -1.180 -3.369", "Cd 2.045 -1.181 -3.369", "Cd -2.083 3.555 0.010", "Cd 4.121 0.027 0.010", "Cd 2.083 3.555 0.010", "Cd -2.037 -3.582 0.010", "Cd -4.121 0.027 0.010", "Cd 2.037 -3.582 0.010"]}, "lattice_strain": {"method": "r²SCAN in VASP 6.6.1 (our patched build): the doped cell's stress, less the undoped cell's and corrected for the plane waves' cutoff and the forces left on its atoms, over the host's stiffness. This is the strain that would free the cell, to first order, averaged over the dopant's orientations. It includes the free carriers' own effect. The bands below are at the undoped lattice, and the gap's further change is the undoped host's under this strain, in r²SCAN.", "known_error": "Against measured lattices, for 17 dopants in Si, Ge, diamond, GaAs, GaSb and two oxides, the median error in the strain over the dopants' density was 0.25 Å³, or 9%, with every sign right, which passed our check. In those oxides, Nb's in SrTiO₃ was 1% too large, and Sn's in In₂O₃ 37% too small. It has no layered host.", "mean_linear_strain_percent": -0.023, "by_axis_percent": {"across c": -0.057, "along c": 0.045}, "linear_strain_over_the_dopants'_density_ang3": -0.82, "gap's_further_change_eV": 0.0}, "bands": {"method": "Each method is a self-consistent run in VASP 6.6.1 (our patched build) on the structure above, with a Gaussian smearing of 0.08 eV and no spin–orbit coupling. Our own script unfolds its orbitals by projecting them on the host's Bloch states. A doped cell's band edge is where most of the weight of the host's edge state has gone, so the dopant's own states may lie in the gap beyond it. Where the dopant splits degenerate states, an edge or valley is the mean of those that fold onto one k-point of the cell. Changes are from the same cell with no dopant, and an edge's own shift is against the mean potential at the cores of the host's atoms beyond the dopant's neighbours. A share on an atom is that of the weight within all the atoms' spheres. Carriers count as free where over half of their orbital (or 35%, if that gives a whole number of them) lies on the host's few states nearest the edge, or nearly all on its nearest dozen, and the edge itself holds some. Two filled orbitals that share one such state evenly count as one. The plane waves reach 430 eV, with the PAW files Cd_GW, Ga_d_GW and S_GW. The undoped host's Fermi surface for that many carriers comes from fine k-meshes of its primitive cell, in the same method, at 0 K, and gives the rigid bands' values. The unfolded band's shift and slope at one pair of k-points then give the values with the dopant, and those with the same carriers in a uniform background in its place. Those points lie away from the array's Bragg planes, on HSE06's surface for the nearest of 0.5, 1, 2 or 3 carriers in the cell. An ordered array also slows an orbital just by mixing in the host's states that it folds nearby, as a random alloy wouldn't. So the slope is divided by that which the same mixture of up to 14 of the nearest would have in the rigid bands. The Fermi level and the edges keep the array's repulsion between those states, except among nearly level ones, whose mean is taken. The optical mass is ne²/ε₀ωp², with ωp unscreened, so a measured plasma edge lies lower by about √ε∞. It has no enhancement by phonons. None of these functionals has the carriers' dynamical screening, which narrows a real doped crystal's gap, and only the hybrid has part of their exchange. The absorption edge is the lowest vertical transition that the carriers don't block, whether or not it's allowed, with no excitons or band tails. The band that holds no carriers is taken to shift as its edge does. The array folds host states near the conduction edge onto each other, and the dopant's self-consistent potential mixes them. The scattering potential is the root-mean-square matrix element between those that first become nearly level, about 0.46 eV from the edge and 0.31 Å⁻¹ apart, times the cell's volume. Where a second band is nearly level at the same wavevector, the mean includes the element with it too, which may be zero by symmetry. In the Born approximation the rate of scattering between them goes as its square. It isn't a mobility, and says nothing of scattering between other states. It's left out where the dopant mixes them strongly with further levels.", "known_error": "The masses missed our check against measured plasma energies: for 10 pairs of host and dopant, HSE06's median error was 32%, and the meta-GGAs' 19 to 34%. In HSE06, Mo in In₂O₃ got no mass, and counts as a miss. P in Ge was within 1%, Sn in In₂O₃ about 10% too light, C in GaAs 45% too heavy, and Nb in SrTiO₃ 65% too light. Two labs' masses for Al in ZnO themselves differ by a factor of 1.8. The rise of the absorption edge, or of the Fermi level over the valence edge, missed our check: for 10 donors in oxides and GaN, HSE06's was always above the measured one, by a median of 0.24 eV, or 82%, and the meta-GGAs' by 0.23 to 0.29 eV. It had the right order in 39 of the 41 pairs of one lab's samples that differ by over 0.05 eV. The gap's narrowing by carriers missed our check: for Si in β-Ga₂O₃ and Zn in GaAs, HSE06 gave only about 12% of that inferred from measurements, and the meta-GGAs about 5%. In our tests on F in ZnO and Al in Si, a cutoff of 620 eV with finer grids moved the meta-GGAs' change of gap, Fermi level and mass by at most 1%. For Al in 54 atoms of Si, a finer k-mesh moved HSE06's by 3%, 1% and under 1%. The array's shape matters. For 147 dopants in two shapes of cell, scaled to one concentration, r²SCAN's change of gap differed by a median of 0.012 eV (28% of it), and for one in ten by over 0.04 eV, or more than its own size. Between two shapes of cell, for 120 donors and acceptors in r²SCAN, the dopant's effect on the Fermi level differed by a median of 0.006 eV (2% of its depth), and for one in ten by over 0.04 eV (9%). Its effect on the mass differed by under 4% of the mass for nine in ten.", "r²SCAN, a meta-GGA": {"k_mesh": "3×3×3, through Γ", "spin": "It was run without spin.", "outcome": "Each dopant gives 1 free electron to the host's conduction band, or 2.8×10²⁰ cm⁻³.", "undoped_gap_eV": 1.661, "gap_change_eV": -0.032, "conduction_edge": {"shift_eV": -0.057, "weight_kept_percent": 98, "on_the_dopant_percent": 1.9}, "valence_edge": {"shift_eV": -0.025, "weight_kept_percent": 98, "on_the_dopant_percent": 0.0, "split_between": [{"shift_eV": -0.259, "weight_percent": 9}, {"shift_eV": -0.002, "weight_percent": 89}]}, "free_electrons": {"with_the_dopant": {"fermi_level_above_the_conduction_edge_eV": 0.673, "fermi_level_above_the_valence_edge_eV": 2.302, "absorption_edge's_rise_eV": 0.729, "optical_mass_in_electron_masses": 0.306, "unscreened_plasma_energy_eV": 1.12}, "undoped_in_a_uniform_background": {"gap_change_eV": -0.008, "fermi_level_above_the_conduction_edge_eV": 0.68, "absorption_edge's_rise_eV": 0.76, "optical_mass_in_electron_masses": 0.304, "unscreened_plasma_energy_eV": 1.12}, "undoped_with_rigid_bands": {"fermi_level_above_the_conduction_edge_eV": 0.679, "absorption_edge's_rise_eV": 0.767, "optical_mass_in_electron_masses": 0.304, "optical_mass_by_axis": {"across c": 0.314, "along c": 0.286}, "unscreened_plasma_energy_eV": 1.12, "states_at_the_fermi_level_per_eV_cm3": 8.2e+20}, "rigid_bands'_change_with_spin_orbit_coupling": {"fermi_level's_depth_eV": -0.001, "optical_mass_percent": 0}}, "band_at_the_fermi_surface": {"slope_over_the_undoped_band's": 0.99, "with_only_the_seven_nearest_put_down_to_the_array": 0.99, "with_the_array's_own_slowing": 0.98, "weight_kept_percent": 95, "on_the_dopant_percent": 2.7, "mostly_in_its_shell": "s", "on_the_replaced_atom_when_undoped_percent": 0.7}, "scattering_potential_for_electrons_eV_ang3": 190.0}, "TASK, a meta-GGA made for band gaps": {"k_mesh": "3×3×3, through Γ", "spin": "It was run without spin.", "outcome": "Each dopant gives 1 free electron to the host's conduction band, or 2.8×10²⁰ cm⁻³.", "undoped_gap_eV": 2.803, "gap_change_eV": -0.061, "conduction_edge": {"shift_eV": -0.085, "weight_kept_percent": 96, "on_the_dopant_percent": 3.1}, "valence_edge": {"shift_eV": -0.024, "weight_kept_percent": 98, "on_the_dopant_percent": 0.0, "split_between": [{"shift_eV": -0.262, "weight_percent": 8}, {"shift_eV": -0.003, "weight_percent": 90}]}, "free_electrons": {"with_the_dopant": {"fermi_level_above_the_conduction_edge_eV": 0.555, "fermi_level_above_the_valence_edge_eV": 3.297, "absorption_edge's_rise_eV": 0.583, "optical_mass_in_electron_masses": 0.342, "unscreened_plasma_energy_eV": 1.06}, "undoped_in_a_uniform_background": {"gap_change_eV": -0.026, "fermi_level_above_the_conduction_edge_eV": 0.574, "absorption_edge's_rise_eV": 0.636, "optical_mass_in_electron_masses": 0.33, "unscreened_plasma_energy_eV": 1.08}, "undoped_with_rigid_bands": {"fermi_level_above_the_conduction_edge_eV": 0.571, "absorption_edge's_rise_eV": 0.66, "optical_mass_in_electron_masses": 0.331, "optical_mass_by_axis": {"across c": 0.345, "along c": 0.305}, "unscreened_plasma_energy_eV": 1.07, "states_at_the_fermi_level_per_eV_cm3": 8.9e+20}}, "band_at_the_fermi_surface": {"slope_over_the_undoped_band's": 0.97, "with_only_the_seven_nearest_put_down_to_the_array": 0.96, "with_the_array's_own_slowing": 0.93, "weight_kept_percent": 89, "on_the_dopant_percent": 5.9, "mostly_in_its_shell": "s", "on_the_replaced_atom_when_undoped_percent": 0.7}, "scattering_potential_for_electrons_eV_ang3": 270.0}, "LAK, a meta-GGA made for gaps and bonding": {"k_mesh": "3×3×3, through Γ", "spin": "It was run without spin.", "outcome": "Each dopant gives 1 free electron to the host's conduction band, or 2.8×10²⁰ cm⁻³.", "undoped_gap_eV": 2.007, "gap_change_eV": -0.03, "conduction_edge": {"shift_eV": -0.055, "weight_kept_percent": 97, "on_the_dopant_percent": 2.0}, "valence_edge": {"shift_eV": -0.024, "weight_kept_percent": 98, "on_the_dopant_percent": 0.0, "split_between": [{"shift_eV": -0.254, "weight_percent": 9}, {"shift_eV": 0.0, "weight_percent": 88}]}, "free_electrons": {"with_the_dopant": {"fermi_level_above_the_conduction_edge_eV": 0.619, "fermi_level_above_the_valence_edge_eV": 2.595, "absorption_edge's_rise_eV": 0.674, "optical_mass_in_electron_masses": 0.318, "unscreened_plasma_energy_eV": 1.1}, "undoped_in_a_uniform_background": {"gap_change_eV": 0.0, "fermi_level_above_the_conduction_edge_eV": 0.625, "absorption_edge's_rise_eV": 0.711, "optical_mass_in_electron_masses": 0.316, "unscreened_plasma_energy_eV": 1.1}, "undoped_with_rigid_bands": {"fermi_level_above_the_conduction_edge_eV": 0.625, "absorption_edge's_rise_eV": 0.711, "optical_mass_in_electron_masses": 0.316, "optical_mass_by_axis": {"across c": 0.325, "along c": 0.299}, "unscreened_plasma_energy_eV": 1.1, "states_at_the_fermi_level_per_eV_cm3": 8.5e+20}}, "band_at_the_fermi_surface": {"slope_over_the_undoped_band's": 0.99, "with_only_the_seven_nearest_put_down_to_the_array": 0.99, "with_the_array's_own_slowing": 0.98, "weight_kept_percent": 95, "on_the_dopant_percent": 2.9, "mostly_in_its_shell": "s", "on_the_replaced_atom_when_undoped_percent": 0.7}, "scattering_potential_for_electrons_eV_ang3": 210.0}, "no_result": {"HSE06": "It wasn't run in this cell."}, "agreement": "The methods agree on the number of free carriers. At the undoped lattice the gap narrows in r²SCAN, TASK and LAK. Against the rigid bands', the optical mass changes by no more than 8% in r²SCAN, TASK and LAK."}, "run_times": ["PBEsol relaxation of a doped cell in VASP, 6 runs (72 atoms): 240 to 840 s each on 16 vCPUs (AMD EPYC, Intel Xeon).", "r²SCAN relaxation of a doped cell in VASP, 4 runs (72 to 144 atoms): 1,936 to 11,008 s each on 32 vCPUs (AMD EPYC).", "r²SCAN bands of the doped cell in VASP (144 atoms): 5,792 s on 32 vCPUs (AMD EPYC).", "r²SCAN bands of the undoped cell in VASP (144 atoms): 8,729 s on 32 vCPUs (Intel Xeon).", "r²SCAN bands of the undoped cell with carriers in a uniform background in VASP (144 atoms): 6,018 s on 32 vCPUs (Intel Xeon).", "TASK bands of the doped cell in VASP (144 atoms): 3,793 s on 32 vCPUs (Intel Xeon).", "TASK bands of the undoped cell in VASP (144 atoms): 5,238 s on 32 vCPUs (AMD EPYC).", "TASK bands of the undoped cell with carriers in a uniform background in VASP (144 atoms): 4,866 s on 32 vCPUs (AMD EPYC).", "LAK bands of the doped cell in VASP (144 atoms): 5,100 s on 32 vCPUs (AMD EPYC).", "LAK bands of the undoped cell in VASP (144 atoms): 5,266 s on 32 vCPUs (AMD EPYC).", "LAK bands of the undoped cell with carriers in a uniform background in VASP (144 atoms): 5,986 s on 32 vCPUs (AMD EPYC).", "r²SCAN stress of the doped cell in VASP (144 atoms): 9,976 s on 32 vCPUs (AMD EPYC).", "r²SCAN stress of the undoped cell in VASP (144 atoms): 5,924 s on 32 vCPUs (Intel Xeon)."]}